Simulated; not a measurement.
{"formula": "BaCaSnBr6", "space_group": "P4_2nm", "property": "Mössbauer parameters", "of": {"nucleus": "119Sn"}, "method": {"name": "r²SCAN+rVV10", "program": "dft", "known_error": "In our tests its isomer shifts missed 27 measured ones by 0.12 mm/s on average, and its splittings were typically a quarter off, and too large for tin(II)."}, "notes": ["The parameters are for atoms at rest. Velocities are for the γ ray of 23.87 keV. The splitting has the sign of eQVzz, for the excited level's tabulated quadrupole moment Q of −132 mb (Stone, IAEA, INDC(NDS)-0833, 2021).", "The isomer shift is against CaSnO₃ or SnO₂, from the density at the nucleus by a straight line that is fitted to the measured shifts of 27 sites. How well it ranks similar crystals hasn't been tested.", "Spin–orbit coupling is left out, which can move the gradients at and beside Sn. In our tests it moved some heavy elements' by next to nothing, and Bi's in Bi₂Se₃ by over half.", "The remaining notes are on the crystal's structure and ground state.", "The gap of a halide in r²SCAN+rVV10 is typically 25 to 35% too narrow, by our tests.", "With spin–orbit coupling a gap in r²SCAN+rVV10 is usually too narrow, so it needn't be nearer the real one than the gap without."], "structure": {"cell": {"a": 7.038, "c": 13.724}, "sites": [["Ba", "2a", 0, 0, 0], ["Ca", "2a", 0, 0, 0.3332], ["Sn", "2a", 0, 0, 0.6676], ["Br", "4c", 0.1831, 0.1831, 0.4962], ["Br", "4c", 0.2019, 0.2019, 0.1814], ["Br", "4c", 0.2087, 0.2087, 0.8231]], "relaxed_in": "r²SCAN+rVV10", "starting_structure": "a calculated one from the Alexandria database"}, "values": {"sites": {"Sn": {"isomer_shift_mm_per_s": 4.25, "quadrupole_splitting_mm_per_s": 0.11, "Vzz_1e21_V_per_m2": -1.39, "asymmetry": 0.04, "Vzz_axis": "along c"}}}, "ground_state": {"method": "r²SCAN+rVV10", "program": "dft", "energy_above_hull_meV_per_atom": 83, "magnetic_order": "none"}, "notes_on_the_results": {"notes": ["By Löwdin's projections, Sn's valence shell holds 1.95 s and 1.38 p electrons, of which the p orbital along the axis of Vzz holds 0.47 electrons, and the two across it 0.46 each on average. These counts move charge from anions to cations, so they compare only between sites with like neighbours, and to about 0.03 electron. In our tests an imbalance of under 0.2 electron followed the gradient poorly. In a few test crystals an s electron was worth about +3.6 mm/s of shift, and a p electron −0.4."]}, "run_times": {"this_property": ["r²SCAN+rVV10 single point with electric field gradients (18 atoms, 64 k-points): 64 s on 4 vCPUs (Intel Xeon).", "r²SCAN+rVV10 single point (18 atoms, 64 k-points): 78 s on 4 vCPUs (Intel Xeon).", "Together these used 9.5 vCPU-minutes."]}}